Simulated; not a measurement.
{"formula": "Hg2Cd", "space_group": "I4/mmm", "property": "surface energy and work function", "of": {"face": "(0 0 1)", "termination": "Hg, with Cd at 1.44 Å beneath it as cut"}, "method": {"name": "r²SCAN on a slab", "program": "dft", "known_error": "In our r²SCAN tests, work functions were 0.2 eV too low on average and up to 0.7 (37 faces of 16 crystals), and five elements' mean surface energies within 21% of measurement; compounds' are untested."}, "notes": ["The surface stress is rough: in our test on one face of a metal, it went from 0.8 to 1.9 N/m with the mesh and the thickness.", "The cut breaks 24.0 Hg–Hg (3.22 Å) and 12.0 Hg–Cd (2.86 Å) bonds per nm², for the two new faces together.", "The slab is bare and stoichiometric. A learned potential (PET-OMat) chose its cut and starting positions, from which r²SCAN relaxed it, with its middle held. A reconstruction may have been missed, and no other thickness was tried.", "The values leave out spin–orbit coupling."], "caution": "The crystal's structure or ground state is in some doubt; see the notes after the results.", "values": {"surface_energy_J_per_m2": 0.62, "work_function_eV": 4.53, "tensile_surface_stress_averaged_over_directions_N_per_m": 1.1, "outer_atoms_move_out_from_slab_middle_A": {"Hg": 0.3}}, "structure": {"cell": {"a": 4.082, "c": 8.589}, "sites": [["Hg", "4e", 0, 0, 0.3328], ["Cd", "2a", 0, 0, 0]], "relaxed_in": "r²SCAN", "starting_structure": "a calculated one from the Materials Project", "slab": {"atoms": 12, "thickness_A": 17.2, "surface_cell": {"a": 4.08, "b": 4.08, "gamma": 90.0}}}, "ground_state": {"method": "r²SCAN", "program": "dft", "energy_above_hull_meV_per_atom": 8, "magnetic_order": "none"}, "notes_on_the_results": {"notes": ["The remaining notes are on the crystal's structure and ground state.", "Learned potentials relaxed some other structures of this formula and put them higher, and DFT didn't calculate them, so one may still be lower."]}, "run_times": {"this_property": ["The learned potential PET-OMat, first guess at the structure, which DFT may not use (3 atoms): 11 s on 4 vCPUs (AMD EPYC).", "The learned potential PET-OMat, screening and relaxations of candidate slabs, 3 runs (at most 112 atoms): from 34 s (1 face) to 4.3 min (13 faces) on 16 vCPUs (AMD EPYC), summing to 5.9 min.", "r²SCAN relaxation in a fixed cell, 4 runs (cell with vacuum): from 16 s (12 atoms, 81 k-points, 4 steps) to 28 s (12 atoms, 81 k-points, 5 steps) on 16 vCPUs (AMD EPYC), summing to 86 s.", "r²SCAN single point, 3 runs (cell with vacuum): from 17 s (15 atoms, 121 k-points) to 23 s (12 atoms, 196 k-points) on 16 vCPUs (AMD EPYC), summing to 58 s.", "r²SCAN single point, 4 runs: from 28 s (3 atoms, 2,783 k-points) to 46 s (12 atoms, 196 k-points, cell with vacuum) on 4 vCPUs (AMD EPYC), summing to 2.3 min.", "Together these used 2.4 vCPU-hours.", "These runs were for 4 cuts of its faces together."]}}